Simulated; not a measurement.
{"property": "capture of carriers at a defect's level", "host": "α-quartz SiO₂", "formula": "SiO2", "space_group": "P3_221", "defect": "an interstitial Ir", "symbol": "Ir_i", "level": "(0/-1)", "series": ["Capture at the levels of Ir_i in α-quartz SiO₂", "Capture at the (0/-1) level of Ir_i in α-quartz SiO₂, alone and with a neighbouring defect", "Capture at the (0/-1) level of interstitials in α-quartz SiO₂", "Capture at the (0/-1) level of interstitial Ir, in several hosts"], "method": "Every value is calculated by DFT, and not measured, in our plane-wave PAW DFT code. Each is under its method's name: the screened hybrid HSE06; DD-r²SCAN, which is r²SCAN with a share of 1/ε∞ = 0.417 of unscreened exact exchange; the middle-range hybrid HISS; or plain r²SCAN, whose gap is too narrow. The cell has 144 sites, on r²SCAN's lattice, with one mean-value k-point and smooth cutoffs centred on 510 eV (HSE06 and HISS) and 570 eV (DD-r²SCAN and r²SCAN). Each charge's start came from a search of many sites, shapes and spins in r²SCAN and HSE06. HSE06 relaxed those starts. To find two states that a downhill path joins, one charge's structure is then given the other charge and relaxed. Each method relaxed both states at those spins, and followed each along the line through the minima, with closed shells kept unpolarised. Lower electronic states were searched for at both minima's structures, and not at the other points. The points take a looser SCF tolerance than the default, which moved a test's energy by under 0.2 meV. Where the carrier leaves its orbital on the defect, the difference of the two curves is extended as a straight line. Levels have Kumagai and Oba's correction (Phys. Rev. B 89, 195205), and count from that method's own band edges. The ions beyond the cell are added, as a second vibration that a point charge displaces, to the relaxation energies, Huang–Rhys factors, light, barriers and cross-sections. Cross-sections follow Alkauskas, Yan and Van de Walle (Phys. Rev. B 90, 075202), on each method's anharmonic curves. All take HSE06's electron–phonon coupling with the bands within 26 meV of the edge, uncorrected for the cell's charge, and a point charge's Sommerfeld factor at HSE06's harmonic mean mass. That analysis is by our own code. There is no spin–orbit coupling, dispersion term, vibrational entropy or narrowing of the gap by vibrations.", "lab_check": {"result": "This kind missed most of the marks that were set before it was compared with measurements. Only its levels passed. The figures are HSE06's, mostly for Si, Ge and GaN, and no gate oxide or silicon nitride was checked.", "levels": "Passed in HSE06 and DD-r²SCAN, and missed in the other two. 55 of 57 were found, and missed by 0.13 eV on average (10% of the gap), and by up to 0.67. DD-r²SCAN's missed by 0.13, HISS's by 0.18 and r²SCAN's by 0.28. Differences within a host missed by 0.14 eV, which is 90% of their mean size, though those over 0.2 eV had the right sign in 93% of pairs. The only three in oxides (Ga₂O₃ and ZnO) were all about 0.4 eV too shallow (34 to 71% of their depth). HSE06's gaps of GaN and AlN are 8% too narrow, and the other hybrids' 5 to 16% too wide. Oxides' gaps may be further off.", "relaxation_energies": "Missed. 20 were too large by 0.17 eV on average (53% of the measured mean), as an offset and not a factor, and the other hybrids' were larger still. In GaN about 0.07 eV of that comes from how the measured ones are defined. Changes within a host were good to 28%, and those over 0.1 eV had the right sign in 96% of pairs. Ten phonon energies were 37% too low, largely as they leave out the ions beyond the cell.", "light": "Missed. All 16 energies were too low, by 0.45 eV on average (17%; DD-r²SCAN's missed by 12% and HISS's by 11%) and by up to 1.3 in ZnO, though changes over 0.2 eV within a host all had the right sign. Ten widths in GaN were within 11% on average, but their order was unreliable.", "cross_sections": "Missed badly. 30 of 44 got a value. The 16 that release under three times their relaxation energy were off by a median factor of 10, and by up to 10⁵. The other 14 were off by a median factor of about 6,000, and by up to 10¹⁰ or more, nearly all too low, as were all 7 at attractive centres.", "barriers": "Missed. The cross-sections' own had a value for only 11, which missed by 0.02 eV on average, or as much as their size. Of the 16 classical barriers on the curves, 8 were under 0.1 eV, and the rest were 0.12 to 2.3 eV. So a high barrier or a small cross-section here doesn't show that the real capture is slow."}, "known_error": "A random sample, of 69 levels of 25 defects, was repeated in HSE06 in a cell about twice as large, at one k-point. In gaps over 2 eV the levels moved by 0.3% of the gap on average, the relaxation energies by 1.5% of their mean and the barriers by 5% of theirs. In narrower gaps those were 1.3%, 7% and 27%, the last mostly in a few cases. Cross-sections typically moved under twofold, but at worst by over 10⁵ (in Ge). By the later, fuller set of those repeats, about one in nine distances between the minima, and one in seven Huang–Rhys factors, moved by 10% or more. Searching 26 crossings in all coordinates changed their barriers by about 20% of their mean, and lowered 5 by over 0.1 eV. In a small cell, VASP's HSE06 repeated 172 sums of the two relaxation energies to 0.3% of their mean in the wider gaps, and to 0.5% in the narrower. In one more it ended in another electronic state, and was 55% higher. A barrier that rests on an extended curve is rough. Searching 47 defects again, with three times the random moves, found a state that was over 0.1 eV lower at 5 of their 154 stable charges (3%), all in oxides.", "definitions": "Q is the mass-weighted distance along the straight line from the higher charge's minimum (x = 0) to the lower's (x = 1). A charge's relaxation energy is its energy at the other's structure above its own minimum. Its phonon energy is from the cell's curvature along Q about that minimum, and its Huang–Rhys factor counts the phonons in its relaxation. A barrier on the curves is the least classical energy at which the two states meet, with the carrier at its band's edge. Tunnelling or a crossing off the line can make a real activation energy far lower, and a repulsive centre's field adds to it. Marcus's is (released − λ)²/4λ, for the mean relaxation energy λ, where the two are within twofold. A capture is inverted if it releases more than the final charge's relaxation energy. Light's energies are vertical ones, between the level and that band's edge. They're given where they lie in the gap and both charges keep the carrier on the defect, and don't show that it glows. A width is at half height, for a Gaussian. It takes one vibration along the line for all those in the cell, and so is narrower than they would give wherever soft and stiff ones both take part. A cross-section is for direct capture by many phonons alone, into one final structure, and is the coefficient over √(3kT/m), with the density-of-states mass. It leaves out capture through excited or hydrogen-like states, other vibrations, Auger capture and light, so a real one can be far larger. The carrier is taken to be in its band, though many oxides trap holes by themselves. A host's atom between the sites, with an empty site beside it, has sometimes just swung aside by about 1 Å, with its bonds whole. A small v is a vacancy.", "notes_with_values_in_HSE06_unless_they_name_another_method": ["Some of these results are doubtful; see the notes after them."], "band_gap_eV": {"HSE06": 7.82, "DD-r²SCAN": 10.58, "HISS": 8.97, "r²SCAN": 6.61}, "level_above_valence_band_eV": {"HSE06": 5.18, "DD-r²SCAN": 7.3, "HISS": 6.23, "r²SCAN": 4.23}, "distance_between_the_minima_u½Å": {"HSE06": 6.21, "DD-r²SCAN": 6.34, "HISS": 6.35, "r²SCAN": 6.2}, "longest_move_of_an_atom_Å": {"HSE06": 0.35, "DD-r²SCAN": 0.36, "HISS": 0.38, "r²SCAN": 0.4}, "part_of_each_relaxation_energy_from_ions_beyond_the_cell_eV": 0.33, "states": [{"charge": 0, "net_spin_μB": 1, "structure_in_HSE06": "One Ir lies between the sites, with 2 O at 1.97 to 2.11 Å and 1 Si at 2.25 Å.", "relaxation_energy_eV": {"HSE06": 1.22, "DD-r²SCAN": 1.35, "HISS": 1.35, "r²SCAN": 1.16}, "phonon_energy_meV": {"HSE06": 16, "DD-r²SCAN": 18, "HISS": 19, "r²SCAN": 17}, "Huang_Rhys_factor": {"HSE06": 57.0, "DD-r²SCAN": 58.0, "HISS": 57.0, "r²SCAN": 52.0}}, {"charge": -1, "net_spin_μB": 0, "structure_in_HSE06": "One Ir lies between the sites, with 2 O at 2.03 to 2.10 Å and 2 Si at 2.27 Å.", "relaxation_energy_eV": {"HSE06": 1.37, "DD-r²SCAN": 1.32, "HISS": 1.31, "r²SCAN": 1.4}, "phonon_energy_meV": {"HSE06": 21, "DD-r²SCAN": 21, "HISS": 22, "r²SCAN": 23}, "Huang_Rhys_factor": {"HSE06": 52.0, "DD-r²SCAN": 49.0, "HISS": 47.0, "r²SCAN": 48.0}}], "electron_capture": {"reaction": "Ir_i(0) + e⁻ → Ir_i(-1)", "centre": "neutral", "energy_released_eV": {"HSE06": 2.64, "DD-r²SCAN": 3.28, "HISS": 2.74, "r²SCAN": 2.38}, "Marcus's_barrier_eV": {"HSE06": 0.35, "DD-r²SCAN": 0.71, "HISS": 0.37, "r²SCAN": 0.24}, "emitted_light_eV": {"HSE06": 1.27, "DD-r²SCAN": 1.97, "HISS": 1.43, "r²SCAN": 0.98}, "its_width_at_0_K_eV": {"HSE06": 0.53, "DD-r²SCAN": 0.52, "HISS": 0.52, "r²SCAN": 0.52}, "absorbed_light_that_frees_the_carrier_eV": {"HSE06": 3.86, "DD-r²SCAN": 4.64, "HISS": 4.09, "r²SCAN": 3.54}, "doubts_on_the_cross_section": "With the coupling at Ir_i(0) instead, HSE06 gives 6.6e-20 cm².", "direct_multiphonon_cross_section_at_300_K_cm²": {"HSE06": 4.5e-18, "DD-r²SCAN": 2.9e-22, "HISS": 3.9e-19, "r²SCAN": 7.1e-17}, "its_range_among_the_hybrids_in_decades": 4.2, "in_HSE06": {"coupling_eV_per_u½Å": 0.021, "coupling_taken_at": "Ir_i(-1)", "Sommerfeld_factor_at_300_K": 1.0, "coefficient_at_300_K_cm³_per_s": 7.5e-11, "cross_section_cm²": {"150 K": 3e-18, "450 K": 7.9e-18}, "its_activation_energy_near_300_K_eV": 0.03}}, "hole_capture": {"reaction": "Ir_i(-1) + h⁺ → Ir_i(0)", "centre": "attractive", "energy_released_eV": {"HSE06": 5.18, "DD-r²SCAN": 7.3, "HISS": 6.23, "r²SCAN": 4.23}, "barrier_rests_on_an_extended_curve_in": "r²SCAN", "barrier_on_the_curves_eV": {"HSE06": "over 2.5", "DD-r²SCAN": "over 2.5", "HISS": "over 2.5", "r²SCAN": "over 2.5"}, "Marcus's_barrier_eV": {"HSE06": "over 2.5", "DD-r²SCAN": "over 2.5", "HISS": "over 2.5", "r²SCAN": 1.71}, "emitted_light_eV": {"HSE06": 3.96, "DD-r²SCAN": 5.94, "HISS": 4.88, "r²SCAN": 3.07}, "its_width_at_0_K_eV": {"HSE06": 0.54, "DD-r²SCAN": 0.54, "HISS": 0.54, "r²SCAN": 0.53}, "absorbed_light_that_frees_the_carrier_eV": {"HSE06": 6.56, "DD-r²SCAN": 8.61, "HISS": 7.54, "r²SCAN": 5.62}, "doubts_on_the_cross_section": "In HSE06 the capture releases over three times its relaxation energy, where one vibration gives far too little, and other routes usually take over. An attractive centre often captures much faster through its hydrogen-like states.", "direct_multiphonon_cross_section_at_300_K_cm²": {"HSE06": "under 1e-24", "DD-r²SCAN": "under 1e-24", "HISS": "under 1e-24", "r²SCAN": "under 1e-24"}, "in_HSE06": {"coupling_eV_per_u½Å": 0.01, "coupling_taken_at": "Ir_i(0)", "Sommerfeld_factor_at_300_K": 63.0}}, "agreement_between_methods": {"the_level_lies": {"in the gap's upper half": "HSE06, DD-r²SCAN, HISS and r²SCAN"}, "the_lower_barrier_on_the_curves_is": {"the electron's": "HSE06, DD-r²SCAN, HISS and r²SCAN"}, "the_electron's_capture_is": {"inverted": "HSE06, DD-r²SCAN, HISS and r²SCAN"}, "the_hole's_capture_is": {"inverted": "HSE06, DD-r²SCAN, HISS and r²SCAN"}, "range_of_λ_among_the_hybrids_as_percent_of_its_mean": 3}, "atoms_in_HSE06": {"orbital_that_takes_the_carrier": "By Löwdin's projections at x = 0.5 and one k-point, which can make like atoms differ, it has 88% on Ir1 (mostly d), and 0% on the half of the atoms that is furthest from the defect.", "bonds_and_near_distances_that_change_most_Å_from_0_to_-1": ["Ir1–Si2 2.666 → 2.272", "Si1–O1 2.025 → 1.757", "O1–Si2 1.628 → 1.748", "O2–Si2 1.618 → 1.678", "O3–Si2 1.613 → 1.668", "O1–Ir1 1.972 → 2.027"], "columns": "atom | place at x = 0, in Å from the defect's middle | move to x = 1, in Å | moments at x = 0 and 1, in μB | Bader charges likewise", "nearest_atoms": ["Ir1 | 0.00 0.00 0.00 | -0.14 -0.04 -0.23 | 0.87 0.00 | -0.11 -0.77", "O1 | -1.59 0.91 -0.73 | -0.32 -0.02 0.14 | 0.03 0.00 | -1.44 -1.45", "Si1 | -2.02 -0.06 1.00 | -0.07 0.07 -0.07 | 0.00 0.00 | 3.18 3.20", "Si2 | -0.82 2.30 -1.06 | 0.16 -0.24 0.14 | 0.00 0.00 | 3.33 3.22", "O2 | 0.67 2.17 -1.67 | 0.19 0.21 0.12 | 0.00 0.00 | -1.69 -1.68", "O3 | -1.76 2.95 -2.20 | 0.21 -0.24 0.03 | 0.00 0.00 | -1.67 -1.66"]}, "curves_in_HSE06": {"columns": "x | Q in u½Å | the cell's energy in eV above its own minimum, of Ir_i(0) | of Ir_i(-1). Brackets mark a point that the curve leaves out, as one charge's electrons are changing their state there or before it, and a dash one that wasn't obtained.", "points": ["-1.08 | -6.74 | 2.629 | 5.054", "-0.84 | -5.23 | 1.430 | 3.604", "-0.60 | -3.70 | 0.634 | 2.516", "-0.38 | -2.38 | 0.233 | 1.838", "0.00 | 0.00 | 0.000 | 1.038", "0.25 | 1.55 | 0.065 | 0.675", "0.50 | 3.11 | 0.226 | 0.361", "0.75 | 4.66 | 0.482 | 0.109", "1.00 | 6.21 | 0.890 | 0.000", "1.30 | 8.06 | 1.706 | 0.217", "1.48 | 9.22 | 2.470 | 0.626", "1.70 | 10.55 | 3.640 | 1.423", "1.91 | 11.88 | 5.165 | 2.620"]}, "host_crystal": {"primitive_cell_Å": ["4.9192 0.0000 0.0000", "-2.4596 4.2602 0.0000", "0.0000 0.0000 5.4160"], "supercell_matrix": [[-2, 1, 0], [-2, -3, 0], [2, 1, 2]], "nearest_image_Å": 13, "means_over_directions_in_r²SCAN": {"optical_permittivity": 2.4, "static_permittivity": 4.5, "mean_longitudinal_optical_phonon_meV": 124}, "masses_of_one_band_and_valley_in_HSE06": {"electron": {"density_of_states": 0.49, "harmonic_mean": 0.49}, "hole": {"density_of_states": 4.2, "harmonic_mean": 3.0}}}, "notes_on_the_results": {"notes_with_values_in_HSE06_unless_they_name_another_method": ["A level that involves a strongly relaxed state can depend on the cell. "]}, "run_times": ["HSE06 relaxation and search for lower electronic states in our DFT code, 3 runs (145 atoms): 19 to 35 s each on one H200.", "HSE06 in our DFT code: both charges' relaxations, the points of both curves, and the searches for lower electronic states (145 atoms): 149 s on one H200.", "HSE06 relaxation of the perfect supercell, and band edges in the primitive cell, in our DFT code (144 atoms): 15 s on one H200.", "HSE06 electron–phonon couplings with the band edges in our DFT code (145 atoms): 118 s on one H200.", "DD-r²SCAN in our DFT code: both charges' relaxations, the points of both curves, and the searches for lower electronic states (145 atoms): 259 s on one H200.", "DD-r²SCAN relaxation of the perfect supercell, and band edges in the primitive cell, in our DFT code (144 atoms): 16 s on one H200.", "HISS in our DFT code: both charges' relaxations, the points of both curves, and the searches for lower electronic states (145 atoms): 184 s on one H200.", "HISS relaxation of the perfect supercell, and band edges in the primitive cell, in our DFT code (144 atoms): 24 s on one H200.", "r²SCAN in our DFT code: both charges' relaxations, the points of both curves, and the searches for lower electronic states (145 atoms): 658 s on 32 vCPUs (AMD EPYC).", "r²SCAN relaxation of the perfect supercell, and band edges in the primitive cell, in our DFT code (144 atoms): 10 s on 32 vCPUs (AMD EPYC)."]}